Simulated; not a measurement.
{"formula": "CeAg3Cl8", "space_group": "R-3m", "property": "band gap", "method": {"name": "HSE06, without phonons or spin–orbit coupling", "program": "dft", "known_error": "In our tests HSE06 and r²SCAN disagreed on which magnets are half-metals, as on Co₂MnSi and Co₂FeSi, and we have no test of one spin's gap against measurement."}, "notes": ["HSE06 exaggerates a metal's splitting of the spins, and can make a half-metal of one that really has no such gap, or no moments.", "The calculation keeps the crystal's symmetry, so it could miss a gap that needs orbitals or charges to order, or atoms to pair.", "The remaining notes are on the crystal's structure and ground state.", "r²SCAN leaves the 4f electron of trivalent Ce at the Fermi level, which can make an insulator a metal. A partly filled 4f shell has several states in r²SCAN, and a calculation can end in one that is up to 0.1 eV per atom above the lowest.", "Without a U, r²SCAN+rVV10 can turn an insulating oxide or halide with moments into a metal.", "r²SCAN+rVV10 can give a metal moments that are too large, or that the real one lacks, and can choose the wrong order."], "caution": "The crystal's structure or ground state is in some doubt; see the notes after the results.", "values": {"band_gap_eV": 0.0, "gap_of_one_spin_eV": 1.92, "sizes_of_the_largest_moments_within_atomic_spheres_μB": {"Ag": 0.19, "Cl": 0.17}}, "structure": {"cell": {"a": 7.779, "c": 17.328}, "sites": [["Ag", "9d", 0.5, 0, 0.5], ["Ce", "3b", 0, 0, 0.5], ["Cl", "6c", 0, 0, 0.2353], ["Cl", "18h", 0.1592, 0.8408, 0.5893]], "relaxed_in": "r²SCAN+rVV10", "starting_structure": "a calculated one from the Alexandria database"}, "ground_state": {"method": "r²SCAN+rVV10", "program": "dft", "energy_above_hull_meV_per_atom": 43, "band_gap_eV": 0.0, "magnetic_order": "ferromagnetic", "kind_of_order_is_decided_in_this_method": false}, "notes_on_the_results": {"notes": ["It is a half-metal in HSE06: the majority spin has a gap of 1.92 eV, with the Fermi level about 0.5 eV above the gap's lower edge.", "In r²SCAN+rVV10 it is a half-metal too.", "The remaining notes are on the crystal's structure and ground state.", "The crystal's relaxation began in space group C2/m with 12 atoms in the primitive cell, and ended within 0.03 Å of the higher symmetry of space group R-3m.", "The magnetic order is undecided, since the lowest states are too close to rank with confidence.", "The ground state's Fermi level lies about 0.1 eV below a gap of about 0.4 eV, with 1 hole between them for every 12 atoms."]}, "run_times": {"this_property": ["HSE06 single point with band energies (12 atoms, 48 k-points, bands at 10 k-points, spin-polarised): 8.1 min on 16 vCPUs (AMD EPYC).", "PBEsol+U single point (12 atoms, 2×2×2 k-mesh, spin-polarised): 19 s on 4 vCPUs (AMD EPYC).", "HSE06 single point (12 atoms, 48 k-points, spin-polarised): 4.0 min on 16 vCPUs (AMD EPYC).", "Together these used 3.2 vCPU-hours."]}}